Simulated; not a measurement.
{"formula": "CaMg3Pd", "space_group": "Pnma", "property": "optical response and colour of a metal", "method": {"name": "r²SCAN", "program": "dft", "known_error": "In our tests on 21 metals, its reflectance near 633 nm missed the measured one by 4 percentage points in the median, but by 19 to 28 in copper, TiN and AuAl₂, and in an earlier test by 38 in VN."}, "notes": ["The spectrum is that of independent particles, without local fields or spin–orbit coupling. The free electrons' damping isn't calculated, but taken as 0.1 eV. The transitions between bands are smeared by 0.1 eV, and their lifetimes, which would smooth peaks and dips, are left out.", "A reflectance is a flat surface's at normal incidence, and the colour is that of its mirror reflection in daylight. They and ε are means over polarisations. The film is free-standing and has that mean ε, and the sunlight is AM1.5G. The sphere is far smaller than the wavelength, and a value for a range is a mean over photon energy.", "The lowest plasmon is taken as the first energy at which ε₁ rises through zero with an ε₂ under 2, or under 5 if that zero is sharp. The strongest peak of energy loss can lie far higher. Over 8 eV ε₁ often grazes zero, so the plasmon can be many eV wide, and another zero could have counted. Its energy hasn't been tested against measurement."], "values": {"unscreened_plasma_energy_of_free_electrons_eV": 4.53, "least_unscreened_plasma_energy_over_polarisations_eV": 4.01, "polarisation_of_plasmon_and_onset": "along b", "lowest_plasmon_eV": 9.96, "interband_onset_eV": null, "reflectance_percent": {"450 nm": 71, "550 nm": 82, "633 nm": 85, "650 nm": 85}, "permittivity_at_633_nm": {"ε1": -16, "ε2": 5.9}, "interband_ε2": {"0.5 eV": 118, "0.75 eV": 65, "1 eV": 34, "1.25 eV": 20, "1.5 eV": 12, "2 eV": 5.4, "3 eV": 3.5, "5 eV": 2.7}, "plasmonic_quality_−ε1/ε2_at_633_nm": 2.7, "colour_CIELAB": {"L*": 92, "a*": -1, "b*": 8, "C*": 8}, "sunlight_absorbed_by_an_opaque_piece_percent": 18, "daylight_through_a_10_nm_film_percent": 47, "width_of_hyperbolic_range_eV": 0.0, "absorption_of_a_small_sphere_in_water_um2_per_um3": {"400 to 700 nm": 34, "700 to 1350 nm": 2.1}, "mean_interband_ε2_from_800_to_2500_nm": 44}, "structure": {"cell": {"a": 9.211, "b": 4.238, "c": 12.117}, "sites": [["Ca", "4c", 0.1841, 0.25, 0.0112], ["Mg", "4c", 0.0461, 0.25, 0.4194], ["Mg", "4c", 0.3442, 0.25, 0.278], ["Mg", "4c", 0.4018, 0.25, 0.7306], ["Pd", "4c", 0.1348, 0.25, 0.6355]], "relaxed_in": "r²SCAN", "starting_structure": "a calculated one from the Alexandria database"}, "ground_state": {"method": "r²SCAN", "program": "dft", "energy_above_hull_meV_per_atom": 14, "magnetic_order": "none"}, "notes_on_the_results": {"notes": ["The free electrons' plasma energy is 4.53 eV (4.7 along a, 4.8 along b and 4.0 along c). The plasmon is given for light polarised along b, where the crystal conducts best. With the transitions between bands, the lowest plasmon lies at 9.96 eV, where that polarisation's ε₁ rises through zero and ε₂, with the free electrons' part, is 0.68.", "For light polarised along b, the ε₂ of the transitions between bands is already over 1 at 0.3 eV, the lowest energy that is looked at, so no onset is given. A clear window, in which it stays under 1 just above the plasmon, is looked for only where the plasmon lies under 5 eV.", "At 633 nm, depending on the polarisation, it reflects 88% along a, 85% along b and 82% along c, a contrast of 7 points by the unrounded values.", "The absorption of a small sphere of it in water has no strong, clear peak between 0.5 and 5 eV, but rises to 152 μm² per μm³ by 5 eV. The sphere's plasmon needs ε₁ near −3.5 and a small ε₂."]}, "run_times": {"this_property": ["r²SCAN single point with independent-particle optics (20 atoms, 120 k-points, 60-point k-mesh for the optics, 292 bands, k·p interpolation between the k-points): 64 s on 16 vCPUs (AMD EPYC)."]}}